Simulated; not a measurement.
{"formula": "BaMgPdGe2", "space_group": "I-4m2", "property": "plasma frequency and Fermi velocity", "method": {"name": "r²SCAN", "program": "The DFT code and BoltzTraP2 26.3.1", "known_error": "In our tests on 28 metals, its plasma frequencies missed the measured ones by 13% in the median and were mostly too high, most of all in the magnets Fe and FeSn, at 1.7 and 2.6 times the measured."}, "notes": ["BoltzTraP2 interpolated the bands from 180 irreducible k-points. The sums over the Fermi surface are at 300 K, without spin–orbit coupling. The plasma frequency is Drude's, unscreened. All electrons are taken to have one mean free path λ, which isn't calculated. Correlations that make electrons heavier are left out."], "structure": {"cell": {"a": 4.493, "c": 11.101}, "sites": [["Ba", "2a", 0, 0, 0], ["Mg", "2c", 0, 0.5, 0.25], ["Pd", "2d", 0, 0.5, 0.75], ["Ge", "4e", 0, 0, 0.3818]], "relaxed_in": "r²SCAN", "starting_structure": "a calculated one from the Alexandria database"}, "values": {"plasma_frequency_eV": 4.35, "rms_fermi_velocity_1e5_m_per_s": 6.55, "resistivity_times_mean_free_path_1e-16_ohm_m2": 17.5, "lowest_plasma_frequency_eV": 4.25, "highest_plasma_frequency_eV": 4.55, "resistivity_times_mean_free_path_along_best_axis_1e-16_ohm_m2": 16.4, "resistivity_times_mean_free_path_along_worst_axis_1e-16_ohm_m2": 18.1}, "ground_state": {"method": "r²SCAN", "program": "dft", "energy_above_hull_meV_per_atom": 63, "magnetic_order": "none"}, "notes_on_the_results": {"notes": ["The plasma frequency is 4.25 eV in the ab plane and 4.55 along c, with a root mean square of 4.35. On their own k-mesh, these sums have 0.38 states per eV and atom at the Fermi level.", "The resistivity times λ is 18.1 × 10⁻¹⁶ Ω m² in the ab plane and 16.4 along c, with a harmonic mean of 17.5."]}, "run_times": {"this_property": ["r²SCAN single point with band energies, 3 runs (5 atoms, 400 k-points): from 17 s (bands at 89 k-points) to 37 s (bands at 320 k-points) on 4 vCPUs (AMD EPYC), summing to 80 s.", "BoltzTraP2, band interpolation and Boltzmann transport, 2 runs (5 atoms, 3 bands): 7 s (89 irreducible k-points) and 7 s (180 irreducible k-points) on 4 vCPUs (Intel Xeon).", "Together these used 6.3 vCPU-minutes."]}}